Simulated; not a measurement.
{"material": "amorphous SiO₂/largely crystalline HfO₂ with an oxide layer of 50% Ca and 50% Y", "family": "dipole layers between amorphous silica and largely crystalline hafnia", "design": {"dopant": "Ca", "codopant": "Y", "share": 50}, "added_cations_1e14_per_cm2": {"Ca": 3.63, "Y": 3.63}, "method": "Learned potentials made this structure. NEP89 quenched the two films, and PET-MAD relaxed them, and then, with every mass set to 25 u, melted the middle of the stack at 5000 K, held it at 3200 K for 4.5 ps, cooled it to 1400 K in 9 ps and then to 100 K, and relaxed it. r²SCAN at 500 eV (PAW, Γ point, dipole correction) then relaxed it for up to 12 steps, towards 0.12 eV/Å. Atoms tagged 0 stayed where the potentials put them, and those tagged 2 moved as one body. The undoped stacks' and crystalline oxides' values were calculated beforehand in the DFT code, with the same PAW files. A threshold shift is the vacuum step of a blank, which is the same stack with a layer of HfO₂, less this stack's.", "check_against_measurements": "This method missed its check: for six elements, differences between mean shifts were 0.32 V off, where 0.25 was allowed and predicting no change gives 0.44. That supports a large change's direction, and not its size. The other quantities are unchecked. No measured shift was compared for Ca. Measured with Y alone, in other stacks: −0.14 V for 0.1 nm of its oxide, and −0.22 V for 0.7 nm (Zheng et al., IEEE Transactions on Electron Devices, 2022).", "limits": "There is no silicon channel, gate metal or fixed charge, and the layer was put at the interface by hand. The potentials have no explicit long-range electrostatics. PET-MAD's energies favour large dipoles more than r²SCAN's do, so it probably exaggerates differences between layers. The slab's free faces can set its gap. The melt's height is fixed by an assumed volume for each oxide, which the added thickness mostly repeats.", "note": "This is one small glass. Its step scatters from glass to glass by 0.6 to 1.2 V, depending on the layer, so only the mean of many is a prediction. A state's shares are as the DFT code divides it among the atoms, and another division would give other shares.", "zero_of_the_shifts": "The blank only adds HfO₂ to HfO₂, which should shift nothing, yet its vacuum step lies 0.26 ± 0.05 V from that of the stack with no layer, for an unknown cause. So the zero of these shifts is unsure by about that much, and those from the blank were mostly more negative than the measured ones.", "threshold_shift_of_all_cells_V": {"mean": -0.735, "standard_error": 0.08, "cells": 128, "mean_from_the_stack_with_no_layer": -0.47}, "r2SCAN": {"vacuum_step_hafnia_less_silica_eV": 0.542, "slab_gap_eV": 3.581, "highest_filled_state_shares": {"Si": 0.0, "O": 0.94, "Hf": 0.01, "Y": 0.03, "Ca": 0.01}, "lowest_empty_state_shares": {"Si": 0.26, "O": 0.71, "Hf": 0.0, "Y": 0.0, "Ca": 0.03}, "threshold_shift_V": -2.321, "largest_force_left_eV_per_angstrom": 0.657, "dopants": {"Ca": {"effective_coordination_number": 4.04, "oxygen_bond_angstrom": 2.323, "share_of_its_oxygens_on_Si": 0.53, "share_of_its_oxygens_on_Hf": 0.53}, "Y": {"effective_coordination_number": 5.4, "oxygen_bond_angstrom": 2.274, "share_of_its_oxygens_on_Si": 0.24, "share_of_its_oxygens_on_Hf": 0.71}}, "Si_O_Si_bridges": 42, "oxygens_on_one_Si": 11, "O_O_bonds": 0}, "structure_from_the_learned_potentials": {"cell_angstrom": [10.5, 10.5, 29.0], "elements": "Si O O Si O O O O O O O O O O Si O O O O Si O Si O Si O O O Si O O Si O Si Si O O O O O Si O O Si Si Si Si Si O O O O O O Si Si O O O Si Si Si Si O O O O O O Si Si O O O O O Hf O O Hf Hf O O O Hf Hf O Hf O Hf O O Hf O O O O O O O O O O Hf Hf O Hf O Hf Hf Hf O O Hf O O O O O O O O Hf O O O O O O Hf O O Hf O Hf Hf O Hf O Hf Hf Hf O O O Y O O O O Ca O O O Y Ca Y Y O Ca Ca O O", "tags": "011000001100101101111111010100100110011011101011111001101100001100000110122221121212221222111222221221211121111121112211121121211222111122212122111111111111111111", "positions_angstrom": [[5.218, 5.362, 8.014], [1.43, 6.864, 12.013], [10.362, 3.715, 9.732], [4.324, 3.213, 6.125], [1.137, 1.319, 5.941], [6.629, 0.207, 6.143], [0.399, 10.289, 8.095], [4.559, 6.758, 7.455], [2.38, 3.004, 10.466], [7.241, 2.565, 16.516], [2.836, 3.386, 5.483], [2.194, 7.564, 6.671], [0.849, 8.439, 10.046], [7.838, 1.337, 8.26], [1.599, 3.624, 9.229], [9.906, 6.291, 10.209], [4.456, 1.588, 6.254], [8.907, 9.526, 9.409], [6.771, 6.524, 11.372], [5.876, 1.995, 15.752], [5.223, 5.306, 9.59], [4.403, 9.799, 9.411], [3.442, 0.135, 10.398], [5.401, 5.79, 11.147], [0.028, 6.51, 5.522], [3.581, 4.532, 15.985], [10.154, 7.907, 7.676], [0.208, 7.417, 11.149], [5.563, 3.87, 5.249], [4.366, 4.037, 7.548], [2.104, 2.689, 12.12], [4.326, 9.26, 6.302], [7.028, 4.199, 5.951], [10.298, 5.303, 9.008], [9.618, 8.251, 11.931], [3.38, 8.829, 8.667], [7.637, 2.713, 6.159], [5.508, 9.031, 10.336], [2.571, 1.139, 12.553], [1.472, 2.885, 6.219], [5.106, 0.152, 12.345], [7.142, 0.505, 10.769], [6.293, 9.796, 11.53], [0.607, 7.782, 6.353], [2.955, 7.243, 12.514], [0.201, 0.11, 6.474], [8.343, 0.544, 9.622], [8.552, 7.198, 14.0], [6.38, 0.564, 15.205], [5.395, 4.443, 12.114], [10.348, 1.533, 16.032], [1.792, 2.91, 7.811], [9.182, 0.542, 6.162], [8.658, 8.598, 13.211], [9.694, 2.808, 11.142], [9.522, 5.233, 7.572], [8.384, 3.399, 11.798], [0.466, 2.733, 12.128], [10.381, 8.952, 8.908], [7.81, 1.194, 6.659], [5.103, 0.162, 6.695], [3.623, 8.076, 7.241], [1.444, 5.224, 8.87], [9.501, 1.409, 10.349], [5.194, 0.178, 8.303], [0.514, 9.245, 5.638], [6.644, 5.122, 7.246], [0.252, 3.848, 5.746], [9.777, 5.136, 5.985], [3.481, 10.417, 12.006], [4.034, 6.678, 11.46], [8.309, 4.967, 5.263], [2.025, 9.97, 18.053], [5.446, 8.531, 21.926], [5.448, 5.812, 21.742], [1.95, 7.067, 23.324], [1.949, 5.813, 21.742], [3.914, 1.937, 19.479], [9.026, 6.027, 19.66], [5.444, 1.811, 23.315], [0.144, 8.607, 16.394], [3.694, 0.518, 23.68], [5.427, 9.83, 18.122], [7.195, 9.649, 22.212], [0.197, 4.404, 22.23], [1.944, 3.286, 21.933], [3.732, 8.515, 18.212], [7.193, 2.958, 23.75], [8.943, 1.811, 23.318], [8.946, 3.29, 21.937], [0.204, 10.303, 19.948], [3.625, 3.478, 17.972], [8.799, 10.106, 18.068], [7.195, 8.213, 23.746], [1.94, 0.563, 21.729], [8.95, 5.817, 21.748], [8.943, 0.564, 21.729], [1.948, 8.533, 21.926], [0.231, 7.301, 19.986], [0.194, 2.958, 23.751], [5.444, 0.56, 21.728], [7.317, 4.605, 20.115], [3.696, 4.401, 22.222], [2.139, 0.827, 19.523], [9.277, 2.466, 18.683], [5.429, 5.942, 19.567], [3.698, 8.215, 23.745], [1.905, 5.957, 19.639], [7.418, 3.515, 18.32], [4.408, 4.646, 14.182], [6.95, 1.865, 19.457], [3.635, 4.604, 20.018], [5.447, 7.065, 23.325], [7.158, 7.088, 19.815], [7.474, 8.516, 16.347], [3.649, 9.911, 20.071], [7.193, 0.517, 23.685], [3.7, 5.77, 23.697], [2.013, 4.821, 17.941], [9.031, 7.542, 18.238], [8.761, 4.972, 17.835], [3.697, 9.65, 22.208], [0.179, 4.74, 20.092], [5.564, 2.93, 14.409], [7.197, 5.77, 23.702], [5.523, 4.387, 18.199], [8.947, 8.536, 21.934], [3.731, 7.118, 19.743], [8.784, 0.814, 19.626], [5.447, 3.285, 21.93], [0.204, 5.77, 23.705], [1.943, 1.811, 23.317], [7.192, 9.88, 20.102], [5.398, 0.618, 19.637], [7.136, 8.546, 18.344], [5.481, 7.28, 17.916], [0.198, 9.651, 22.21], [0.192, 0.516, 23.685], [8.949, 7.068, 23.33], [0.248, 8.697, 18.452], [7.196, 4.404, 22.227], [1.83, 2.245, 18.142], [3.694, 2.959, 23.746], [0.201, 8.214, 23.744], [8.485, 0.241, 15.885], [0.227, 5.398, 15.857], [2.846, 3.707, 13.046], [5.898, 5.868, 14.515], [1.849, 7.396, 18.114], [6.292, 2.385, 12.337], [3.492, 8.253, 16.257], [3.058, 8.935, 12.542], [4.624, 2.076, 16.789], [2.171, 6.301, 16.117], [5.546, 7.92, 15.358], [0.148, 3.436, 17.193], [9.187, 6.923, 16.099], [3.178, 6.545, 13.945], [7.557, 5.419, 13.038], [1.401, 10.466, 15.895], [9.19, 9.846, 14.03], [7.157, 9.0, 12.587]]}, "structure_after_r2SCAN": {"cell_angstrom": [10.5, 10.5, 29.0], "elements": "Si O O Si O O O O O O O O O O Si O O O O Si O Si O Si O O O Si O O Si O Si Si O O O O O Si O O Si Si Si Si Si O O O O O O Si Si O O O Si Si Si Si O O O O O O Si Si O O O O O Hf O O Hf Hf O O O Hf Hf O Hf O Hf O O Hf O O O O O O O O O O Hf Hf O Hf O Hf Hf Hf O O Hf O O O O O O O O Hf O O O O O O Hf O O Hf O Hf Hf O Hf O Hf Hf Hf O O O Y O O O O Ca O O O Y Ca Y Y O Ca Ca O O", "tags": "011000001100101101111111010100100110011011101011111001101100001100000110122221121212221222111222221221211121111121112211121121211222111122212122111111111111111111", "positions_angstrom": [[5.218, 5.362, 8.014], [1.477, 6.872, 11.916], [10.398, 3.727, 9.719], [4.324, 3.213, 6.125], [1.137, 1.319, 5.941], [6.629, 0.207, 6.143], [0.399, 10.289, 8.095], [4.559, 6.758, 7.455], [2.441, 3.094, 10.457], [7.713, 3.715, 16.217], [2.836, 3.386, 5.483], [2.194, 7.564, 6.671], [0.852, 8.465, 10.044], [7.838, 1.337, 8.26], [1.629, 3.652, 9.217], [9.929, 6.297, 10.161], [4.456, 1.588, 6.254], [8.913, 9.544, 9.408], [6.84, 6.588, 11.293], [6.427, 2.759, 15.79], [5.25, 5.315, 9.58], [4.383, 9.829, 9.408], [3.457, 0.245, 10.352], [5.471, 5.836, 11.121], [0.028, 6.51, 5.522], [3.73, 4.894, 15.919], [10.154, 7.907, 7.676], [0.215, 7.409, 11.113], [5.563, 3.87, 5.249], [4.366, 4.037, 7.548], [2.157, 2.803, 12.112], [4.326, 9.26, 6.302], [7.028, 4.199, 5.951], [10.319, 5.297, 8.988], [9.562, 8.144, 11.884], [3.38, 8.829, 8.667], [7.637, 2.713, 6.159], [5.474, 9.079, 10.355], [2.638, 1.256, 12.562], [1.472, 2.885, 6.219], [5.112, 0.224, 12.352], [7.151, 0.541, 10.753], [6.282, 9.868, 11.514], [0.607, 7.782, 6.353], [2.976, 7.364, 12.396], [0.201, 0.11, 6.474], [8.357, 0.567, 9.628], [8.522, 7.455, 14.093], [7.075, 1.436, 15.078], [5.455, 4.535, 12.119], [10.854, 2.058, 15.756], [1.792, 2.91, 7.811], [9.182, 0.542, 6.162], [8.684, 8.739, 13.132], [9.727, 2.834, 11.147], [9.522, 5.233, 7.572], [8.455, 3.448, 11.836], [0.524, 2.759, 12.095], [10.381, 8.952, 8.908], [7.81, 1.194, 6.659], [5.103, 0.162, 6.695], [3.623, 8.076, 7.241], [1.46, 5.24, 8.819], [9.515, 1.444, 10.337], [5.194, 0.178, 8.303], [0.514, 9.245, 5.638], [6.644, 5.122, 7.246], [0.252, 3.848, 5.746], [9.777, 5.136, 5.985], [3.497, 10.528, 11.959], [4.091, 6.741, 11.416], [8.309, 4.967, 5.263], [2.386, 10.741, 17.846], [5.792, 9.415, 21.723], [5.793, 6.696, 21.539], [2.295, 7.95, 23.12], [2.294, 6.697, 21.539], [4.194, 2.787, 19.483], [9.372, 6.889, 19.493], [5.79, 2.695, 23.112], [0.394, 9.439, 16.163], [4.04, 1.402, 23.477], [5.762, 10.597, 17.92], [7.541, 10.533, 22.009], [0.542, 5.288, 22.026], [2.289, 4.17, 21.73], [4.073, 9.323, 17.991], [7.538, 3.842, 23.546], [9.288, 2.695, 23.115], [9.291, 4.173, 21.734], [0.548, 11.142, 19.73], [3.988, 4.26, 17.975], [9.136, 10.911, 17.868], [7.54, 9.097, 23.542], [2.285, 1.446, 21.525], [9.295, 6.701, 21.545], [9.288, 1.448, 21.526], [2.293, 9.417, 21.722], [0.589, 8.197, 19.818], [0.539, 3.842, 23.548], [5.79, 1.444, 21.525], [7.671, 5.491, 19.911], [4.041, 5.285, 22.019], [2.484, 1.602, 19.355], [9.651, 3.281, 18.418], [5.774, 6.792, 19.38], [4.043, 9.098, 23.541], [2.221, 6.821, 19.463], [7.788, 4.397, 18.128], [4.416, 4.966, 14.062], [7.331, 2.737, 19.25], [4.011, 5.463, 19.84], [5.792, 7.949, 23.121], [7.476, 7.974, 19.621], [7.839, 9.181, 16.16], [4.011, 10.744, 19.835], [7.538, 1.4, 23.482], [4.045, 6.654, 23.494], [2.378, 5.596, 17.864], [9.391, 8.386, 18.082], [9.095, 5.87, 17.657], [4.042, 10.533, 22.005], [0.508, 5.621, 19.907], [5.691, 3.43, 14.458], [7.542, 6.654, 23.499], [5.87, 5.255, 18.02], [9.292, 9.42, 21.731], [4.059, 7.972, 19.515], [9.122, 1.656, 19.409], [5.792, 4.169, 21.727], [0.55, 6.654, 23.502], [2.288, 2.695, 23.113], [7.516, 10.766, 19.873], [5.745, 1.51, 19.352], [7.472, 9.378, 18.151], [5.81, 8.057, 17.677], [0.543, 10.535, 22.007], [0.537, 1.4, 23.482], [9.294, 7.952, 23.127], [0.581, 9.539, 18.267], [7.541, 5.287, 22.024], [2.227, 2.993, 17.94], [4.039, 3.843, 23.542], [0.546, 9.098, 23.541], [9.142, 0.614, 15.597], [0.609, 6.043, 15.706], [2.85, 3.848, 13.042], [5.819, 6.292, 14.322], [2.132, 8.188, 17.875], [6.55, 2.377, 12.732], [3.813, 9.018, 15.999], [3.017, 9.04, 12.388], [5.391, 2.694, 17.077], [2.521, 6.904, 16.045], [5.926, 8.293, 15.303], [0.565, 4.0, 16.866], [9.539, 7.513, 16.052], [3.16, 6.778, 13.863], [7.55, 5.619, 13.117], [1.99, 10.99, 15.636], [9.34, 10.07, 13.68], [7.14, 9.094, 12.592]]}, "run_times": ["melt and quench of 2 cells with the learned potential PET-MAD, 64 runs (162 atoms): 2,284 to 5,014 s each on 4 vCPUs (AMD EPYC, Intel Xeon).", "r²SCAN relaxation, 128 runs (162 atoms): 101 to 951 s each on 16 vCPUs (AMD EPYC, Intel Xeon).", "HSE06 single point, 4 runs (162 atoms): 421 to 576 s each on 16 vCPUs (AMD EPYC)."]}